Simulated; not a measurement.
{"formula": "Ba2BiFeS5", "space_group": "Pnma", "property": "relaxed structure and ground state", "method": {"name": "LDA", "program": "dft", "in_general": "The crystal is relaxed with density functional theory in a plane-wave PAW code, using LDA, the local density approximation, with spin. DFT starts from a learned potential's guess (PET-MAD or PET-OMat) where that lies near the starting structure, and from the starting structure too where the guess goes far. A few collinear magnetic orders are tried wherever a moment survives, and the relaxation keeps the starting symmetry unless such an order lowers it. All this is at 0 K, for perfectly ordered crystals, without zero-point energy, spin–orbit coupling, a Hubbard U or long-range dispersion forces.", "caveats": ["Spin–orbit coupling, which is left out, may narrow or close this gap. In our tests on 266 insulators with bismuth, pooled over methods from PBE and r²SCAN to hybrids and G₀W₀, it took 0.45 eV off the gap in the median, and up to 1.7.", "Its PAW files were made for PBE, and in tests two programs' LDA formation energies typically differed by 0.01 eV per atom, and by 0.02 in oxides."]}, "structure": {"cell": {"a": 11.762, "b": 8.829, "c": 8.311}, "sites": [["Ba", "8d", 0.1784, 0.0141, 0.1089], ["Bi", "4c", 0.4913, 0.25, 0.941], ["Fe", "4c", 0.4056, 0.25, 0.3325], ["S", "4c", 0.0049, 0.25, 0.9478], ["S", "4c", 0.2229, 0.25, 0.3858], ["S", "4c", 0.2809, 0.25, 0.8619], ["S", "8d", 0.0526, 0.5501, 0.6853]], "relaxed_in": "LDA", "starting_structure": "a measured one from the Crystallography Open Database", "before_relaxation": {"space_group": "Pnma", "cell": {"a": 12.121, "b": 8.913, "c": 8.837}, "sites": [["Ba", "8d", 0.1774, 0.0089, 0.1166], ["Bi", "4c", 0.4827, 0.25, 0.9673], ["Fe", "4c", 0.4052, 0.25, 0.3279], ["S", "4c", 0.0054, 0.25, 0.963], ["S", "4c", 0.2249, 0.25, 0.3835], ["S", "4c", 0.2854, 0.25, 0.8737], ["S", "8d", 0.0552, 0.5457, 0.6815]]}}, "values": {"volume_Å3_per_atom": 23.98, "density_g_per_cm3": 5.39, "formation_energy_eV_per_atom": -1.216, "band_gap_eV": 0.41, "least_direct_gap_eV": 0.41, "magnetic_order": "antiferromagnetic", "net_spin_moment_μB_per_formula_unit": 0.0, "largest_atomic_spin_moment_μB": 2.98}, "measured": ["Measured at an unlisted temperature: a = 12.121 Å, b = 8.913 Å and c = 8.837 Å (Geng et al., Inorganic Chemistry, 2011; COD 4324723). The relaxed volume is 9.6% smaller. In the measured cell, the relaxed fractional coordinates put every atom within 0.26 Å of its measured place."], "notes_on_the_results": {"notes": ["Relaxed Ba₂BiFeS₅: space group Pnma, 36 atoms in the primitive cell, 23.98 Å³ per atom, 5.39 g/cm³", "Neighbours: Ba has 8 S at 3.15 to 3.24 Å [1 more S at 3.86 Å]. Bi has 7 S at 2.56 to 3.23 Å. Fe has 4 S (1 at 2.17, 1 at 2.19 and 2 at 2.20 Å) [FeS₄ tetrahedron]. S1 and S2 have 1 Fe at 2.17 to 2.19 Å, 4 Ba at 3.15 to 3.21 Å and 1 Bi at 3.08 to 3.23 Å. S3 has 1 Bi at 2.56 Å and 4 Ba (2 at 3.16 and 2 at 3.18 Å). S4 has 1 Fe at 2.20 Å, 2 Bi at 2.74 and 2.94 Å and 2 Ba at 3.23 and 3.24 Å. The shortest Bi–Fe distance is 3.41 Å and Ba–Fe 3.42 Å.", "Formation energy: −1.216 eV per atom, from bcc Ba (space group Im-3m), rhombohedral Bi (space group R-3m), hcp Fe (space group P6_3/mmc; LDA puts this form 160 meV per atom lower than bcc Fe) and orthorhombic S₈ (space group Fddd).", "Magnetism: antiferromagnetic, with no net moment. Spins are opposed in all of the Fe–Fe pairs at 5.67 Å and in half at 6.04 Å. The moments within atomic spheres, whose radii are about 0.4 of each atom's shortest bond and so grow with it, are Fe ±2.97, S1 ±0.17, S2 ±0.15, S4 ±0.13 μB.", "This is the lowest state found from ten collinear starts. On the structure relaxed from parallel spins, rougher runs with fewer k-points give the states these energies in meV per Fe, by the share of Fe–Fe pairs that are opposed: this order (all at 5.69 Å and half at 6.04 Å), −74; half at 5.69 Å and half at 6.04 Å, −66; none at 5.69 Å and half at 6.04 Å, −62; all at 5.69 Å and none at 6.04 Å, −57; parallel, 0. With each relaxed and with the full k-points, this state lies 78 meV per Fe below parallel spins. The list leaves out further states, from −54 up.", "Band gap (LDA): 0.41 eV, direct. That is in the zone of the magnetic cell, which is twice as large as the crystal's primitive cell and folds its bands. Spin–orbit coupling, which is left out, may narrow or close this gap. In our tests on 266 insulators with bismuth, pooled over methods from PBE and r²SCAN to hybrids and G₀W₀, it took 0.45 eV off the gap in the median, and up to 1.7."]}, "run_times": {"this_calculation": ["The learned potential PET-OMat, first guess at the structure, which DFT may not use (36 atoms): 11 s on 4 vCPUs (AMD EPYC).", "LDA single point, 3 runs (36 atoms): from 25 s (3×3×3 k-mesh, light settings) to 2.3 min (18 k-points, spin-polarised) on 4 vCPUs (Intel Xeon), summing to 3.7 min.", "LDA single point, 12 runs (spin-polarised): from 20 s (36 atoms, 3×3×3 k-mesh, light settings) to 67 s (72 atoms, 32 k-points) on 16 vCPUs, summing to 8.0 min.", "LDA relaxation, 4 runs: from 16 s (36 atoms, 54 k-points, 2 steps) to 1.8 min (72 atoms, 12 k-points, spin-polarised, 7 steps) on 16 vCPUs (Intel Xeon), summing to 3.9 min.", "LDA single point with band energies, 2 runs (72 atoms, 32 k-points, spin-polarised): 3.0 min (bands at 6 k-points) and 4.0 min (bands at 59 k-points) on 16 vCPUs (Intel Xeon).", "Together these used 5.3 vCPU-hours."]}}